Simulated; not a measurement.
{"step": "O3* → O2* + O*", "covered_by": "O*, 10 in the cell, or 9.8 a nm²", "face": "Ru(0001)", "about": "Part of a network of reactions for the thermal atomic layer deposition of Ru on itself. The slab was cut from the crystal at rev-vdW-DF2's lattice (a = 2.711, c = 4.276 Å), and is 6.4 Å thick, with its lowest 50% of atoms held. In rev-vdW-DF2's tests of this slab with Cl, CO and an adatom, a finer k-mesh than the energies' moved an energy of adsorption by up to 0.01 eV (0.5%), a wider cell (where the site was the same) by 0.01 eV (0.6%), and more held layers by 0.07 eV (3.3%), where the percentages are of those energies' mean size.", "method": "Plane-wave PAW DFT in our DFT code. rev-vdW-DF2 made the structures and vibrations, from starts that learned potentials proposed, and r²SCAN+rVV10, optB88-vdW and RPBE are single points on those structures. optB88-vdW is close kin to rev-vdW-DF2, so their agreement shows little. RPBE has no dispersion, so it binds large fragments too weakly, to the slab and to each other. A star marks what is adsorbed. Energies are electronic, with no zero-point energy unless they say so. PET-MAD ran with D3 dispersion. The slab is Ru64, with its lowest 32 atoms held, in a cell of 1.02 nm² by 22.5 Å, with a dipole correction. Its k-mesh is 2×2 shifted for structures and 3×3 shifted for energies, which are extrapolated from a Gaussian smearing of 0.2 eV. Each energy had a search for lower electronic states. rev-vdW-DF2's also tested for a magnet, and the other methods have spin only where it found one. In a bond or a structure the slab's atoms are marked (s) and the layer's (l), and z is from the slab's highest atom under the layer alone. Atoms count as bonded within 1.22 times the sum of their covalent radii plus 0.1 Å, and hollows of different stacking aren't told apart. Wavenumbers are with the slab held still, so by the reduced mass the stretch of a bond to one of its atoms is too low, by up to about half where that atom is much the lighter. The layer is held still too, so the stretch of a heavy atom's bond to one of its light atoms can be several times too low. The layer's copies are spectators, and whatever the equation names is added to them. Every structure has that same count, which stay whole on the slab but are arranged anew, and its energy is taken against the layer alone, as its own search arranged it, which needn't be the lowest way. What is added can squeeze the spectators into the rest of a small cell, which can cost more than on a wide face at this coverage. Only a metal atom that is added, bare or in a complex, may bond to spectators, and not if one of its ligands is their like. Any other bond to one counts as another species, and so as another step. Whether such a layer would form, or last at a process's temperature, isn't tested here. Each reactant and product is at its lowest found, in a cell of its own with the whole layer. But O3* was sought by landing the free molecule, so a lower form may lie behind a barrier. A path may pass through such a form, and the values still count from the given one.", "the_layer_alone_in_rev-vdW-DF2": {"copies_by_their_bonds": {"O to 3 Ru": 10}}, "search": "The learned potential PET-MAD began 18 scans and 40 guesses with the bonds half made, tried tops in 32 further arrangements of the spectators, and refined the lowest. DFT tried 4 of its lowest paths, and a lower one may exist. Moves between sites, of the spectators too, are taken to be faster than the step.", "known_errors": ["Against 15 barriers of small molecules on Ru, Rh, Ir and NiAl, derived from measurements (three are those of functionals that match molecular beams, one of them RPBE), the mean absolute error was 0.41 eV (46% of the mean size) in rev-vdW-DF2, 0.50 (55%) in r²SCAN+rVV10, 0.35 (39%) in optB88-vdW and 0.16 (18%) in RPBE. On average rev-vdW-DF2 put the 7 from the gas 0.56 eV (77%) too low, the 5 splittings on the surface 0.29 eV (31%) too low and the 3 recombinations 0.28 eV (22%) too high. In rev-vdW-DF2, 29 differences between them of over 0.2 eV (0.87 on average) were 58% off, and 86% had the right sign. So rev-vdW-DF2 missed our pass mark (0.2 eV and 25%, with differences under 50% off and 85% right in sign). RPBE met it. Trends between faces are barely tested. No measured case had a halogen, a precursor or a large ligand, or was on Mo or a silicide.", "That check is of clean faces. Among spectators only two values were checked, water's binding among O on Ru and CO's barrier to burning among O on Rh (with 0.44 of a layer, against the measured 0.5), and the mean absolute error was 0.18 eV (20% of the mean size) in rev-vdW-DF2, 0.33 (37%) in r²SCAN+rVV10, 0.18 (21%) in optB88-vdW and 0.27 (30%) in RPBE. These are too few for a pass.", "A lower arrangement may exist. A fragment that is no step's reactant has seldom had such a start.", "Of 161 random states and tops on covered faces, a search twice as long from another seed found one lower by over 0.1 eV for 29 (18%), by 1.12 eV at most, and only a higher one for 25. It found one for 1 of the 2 that had none.", "In 14 random cases with no spin in the narrower cells, VASP's r²SCAN+rVV10 gave the saddles' heights over their two ends within 0.008 eV of this program's on average (1.0% of their mean size), and 0.04 eV at worst."], "outcome": "In DFT a rough band between a minimum of the reactants and one of the products showed no saddle above both, so the top is the highest minimum on it.", "top_above_the_reactants_eV": {"covered": {"rev-vdW-DF2": 0.0, "r²SCAN+rVV10": 0.0, "optB88-vdW": 0.0, "RPBE": 0.0, "range": "0.00 eV, of values near zero (0.00 eV without RPBE)"}}, "top_above_the_free_molecule_eV": {"covered": {"rev-vdW-DF2": -2.65, "r²SCAN+rVV10": -3.03, "optB88-vdW": -2.68, "RPBE": -1.53, "range": "1.50 eV, 61% of their mean size (0.38 eV without RPBE)", "signs": "agree"}}, "top_above_the_products_eV": {"covered": {"rev-vdW-DF2": 2.14, "r²SCAN+rVV10": 2.31, "optB88-vdW": 2.14, "RPBE": 2.01, "range": "0.30 eV, 14% of their mean size (0.17 eV without RPBE)"}}, "reaction_energy_eV": {"covered": {"rev-vdW-DF2": -2.14, "r²SCAN+rVV10": -2.31, "optB88-vdW": -2.14, "RPBE": -2.01, "range": "0.30 eV, 14% of their mean size (0.17 eV without RPBE)", "signs": "agree"}}, "rates": {"about": "By transition-state theory, at kT/h over the highest in free energy of the top and the two sides, with no tunnelling, diffusion or count of equivalent paths. Where two fragments meet, a constant is per site, and is to be multiplied by both coverages. The adsorbate's atoms vibrate harmonically on a rigid slab, with imaginary modes and those under 50 cm⁻¹ raised to that, which understates the entropy of what is loosely bound. They leave out the layer's own vibrations and the entropy of its arrangements.", "°C": [200, 300, 400], "forward": {"rev-vdW-DF2_zero_point_change_to_the_top_eV": 0.0, "rev-vdW-DF2_prefactor_over_the_top_at_300_°C_per_s": "1.2e+13", "log10_rate_constant_per_s": {"rev-vdW-DF2": [13.0, 13.1, 13.1], "r²SCAN+rVV10": [13.0, 13.1, 13.1], "optB88-vdW": [13.0, 13.1, 13.1], "RPBE": [13.0, 13.1, 13.1], "range": [0.0, 0.0, 0.0], "range_without_RPBE": [0.0, 0.0, 0.0]}}, "backward": {"rev-vdW-DF2_zero_point_change_to_the_top_eV": -0.02, "rev-vdW-DF2_prefactor_over_the_top_at_300_°C_per_s": "4.0e+13", "log10_rate_constant_per_s": {"rev-vdW-DF2": [-9.2, -5.1, -2.2], "r²SCAN+rVV10": [-11.0, -6.6, -3.5], "optB88-vdW": [-9.1, -5.1, -2.2], "RPBE": [-7.8, -4.0, -1.3], "range": [3.2, 2.6, 2.2], "range_without_RPBE": [1.9, 1.5, 1.3]}}, "from_the_gas": {"about": "Of an ideal gas that is trapped at every collision, and then either leaves or takes this step, on 15 sites a nm². It assumes a free way to where the path begins, which may be a ready hole in the layer, so the real chance may be orders of magnitude lower.", "collisions_per_site_and_s_at_10_Pa": [12000.0, 11000.0, 9800.0], "log10_chance_per_collision_if_the_way_in_is_free": {"rev-vdW-DF2": [0.0, 0.0, 0.0], "r²SCAN+rVV10": [0.0, 0.0, 0.0], "optB88-vdW": [0.0, 0.0, 0.0], "RPBE": [0.0, 0.0, 0.0], "range": [0.0, 0.0, 0.0], "range_without_RPBE": [0.0, 0.0, 0.0]}}}, "in_rev-vdW-DF2": {"apart": {"O3*": "O to 1 Ru; O to 2 Ru", "O*": "O to 3 Ru", "O2*": "O to 1 Ru; O to 2 Ru"}, "along_the_path": {"before": {"eV_against_the_top_on_the_structures_mesh": 0.0, "parting_O2–O3_Å": 1.46, "bonded": "O to 1 Ru; O to 2 Ru"}, "top": {"eV_against_the_top_on_the_structures_mesh": 0.0, "parting_O2–O3_Å": 1.46, "bonded": "O to 1 Ru; O to 2 Ru"}, "after": {"eV_against_the_top_on_the_structures_mesh": -1.58, "parting_O2–O3_Å": 2.77, "bonded": "O to 1 Ru; O to 2 Ru; O to 3 Ru"}}, "at_the_top": {"bonds_to_the_slab_Å": {"O1–Ru(s)": [1.97], "O3–Ru(s)": [2.09, 2.09]}, "own_bonds_Å": {"O1–O2": 1.39, "O2–O3": 1.46}, "bader_charge_e": -0.78, "bader_charges_e": {"O1": -0.38, "O2": 0.04, "O3": -0.45}, "work_function_eV": {"the_layer_alone": 6.38, "with_it": 6.55}, "wavenumbers_cm-1": "123 153 161 302 369 389 443 618 811", "to_the_nearest_spectators_Å": ["O3–O(l) 2.82", "O3–O(l) 2.82", "O1–O(l) 3.12"], "structure_Å": "O1 0.00 0.00 1.85; O2 0.03 1.20 2.54; O3 0.01 2.34 1.63; Ru(s) 0.01 0.05 -0.12; Ru(s) -1.27 2.35 -0.02; Ru(s) 1.29 2.35 -0.03; O(l) 2.69 3.10 1.17; O(l) -2.67 3.10 1.18; O(l) -2.66 -1.49 1.19"}}, "doubts": ["The barrier to getting through the layer from the gas has no estimate here, and may be what limits this step.", "Some of these results are doubtful; see the notes after them."], "notes_on_the_results": {"doubts": ["In rev-vdW-DF2 3 of 4 starts of O3* didn't stay as they were. The lowest of those became O2* + O*, 1.91 eV below the given state, which may be short-lived.", "On PET-MAD 40 of 56 starts of O3* broke up, so it may split where it reaches the slab, as most of those starts put it in a ready hole in the layer. Its state is only the lowest that stayed whole."]}, "run_times": ["a search for a fragment's layers with the learned potential PET-MAD (82 atoms): 707 s on 16 vCPUs (AMD EPYC).", "anneals by molecular dynamics, and relaxations with a learned potential, and not DFT (74 atoms): 107 s on one shared H100.", "relaxations with a learned potential, and not DFT (74 atoms): 1 s on one shared H100.", "rev-vdW-DF2 relaxation of a slab in our DFT code, 4 runs (74 atoms): 36 to 42 s each on 16 vCPUs (AMD EPYC).", "rev-vdW-DF2 single point on a slab in our DFT code, with a search for lower electronic states, 3 runs (74 to 77 atoms): 18 to 279 s each on 16 vCPUs (AMD EPYC).", "a search for a fragment's poses with the learned potential PET-MAD (67 atoms): 125 s on 16 vCPUs (AMD EPYC).", "a search for a fragment's poses among spectators with the learned potential PET-MAD (77 atoms): 369 s on 16 vCPUs (AMD EPYC).", "a search for a step's saddles with the learned potential PET-MAD (77 atoms): 464 s on 16 vCPUs (AMD EPYC).", "rev-vdW-DF2 search for a saddle and its ends in our DFT code, with the learned potential PET-MAD choosing the steps (77 atoms): 1,120 s on 16 vCPUs (AMD EPYC).", "r²SCAN+rVV10 single point on a slab in our DFT code, with a search for lower electronic states, 2 runs (74 to 77 atoms): 125 to 157 s each on 16 vCPUs (AMD EPYC).", "optB88-vdW single point on a slab in our DFT code, with a search for lower electronic states, 2 runs (74 to 77 atoms): 40 to 73 s each on 16 vCPUs (AMD EPYC).", "RPBE single point on a slab in our DFT code, with a search for lower electronic states, 2 runs (74 to 77 atoms): 33 to 65 s each on 16 vCPUs (AMD EPYC, Intel Xeon).", "rev-vdW-DF2 force constants of an adsorbate by finite differences in our DFT code (77 atoms): 450 s on 16 vCPUs (Intel Xeon)."]}